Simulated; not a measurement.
{"formula": "Rb3MnGe2Br9", "space_group": "P-3m1", "property": "effective masses", "method": {"name": "r²SCAN+U+rVV10 without spin–orbit coupling or phonons, as the bare bands' conductivity masses, averaged over each edge's carriers at 300 K", "program": "The DFT code and BoltzTraP2 26.3.1", "known_error": "We have no test on magnets, whose masses depend strongly on the functional and the U."}, "notes": ["A carrier's mass is the harmonic mean over directions.", "The distance to the next band is the least at one k-point, among the states within 0.1 eV of the edge.", "The moments are held in their order, which a real crystal may have lost at 300 K. Another order, even of nearly the same energy, can halve or double a heavy mass.", "These masses can depend strongly on the U, and with the same U two codes differed by a quarter in one of our tests. Real carriers in such a crystal may hop as small polarons, which are left out.", "The remaining notes are on the crystal's structure and ground state.", "In our tests on five chlorides and bromides, the gap in r²SCAN with a U was up to 1.5 eV too narrow.", "r²SCAN+U+rVV10 can choose the wrong magnetic order, or give one to a crystal that really has none."], "structure": {"cell": {"a": 7.665, "c": 9.388}, "sites": [["Rb", "1a", 0, 0, 0], ["Rb", "2d", "1/3", "2/3", 0.3387], ["Mn", "1b", 0, 0, 0.5], ["Ge", "2d", "1/3", "2/3", 0.8324], ["Br", "3e", 0.5, 0, 0], ["Br", "6i", 0.1635, 0.8365, 0.6633]], "relaxed_in": "r²SCAN+U+rVV10 (U = 1.7 eV on Mn)", "starting_structure": "a calculated one from the Alexandria database"}, "values": {"electron_mass_mₑ": 0.34, "electron_masses_by_direction_mₑ": {"in the ab plane": 0.33, "along c": 0.37}, "electron_density_of_states_mass_mₑ": 0.31, "effective_density_of_conduction_states_at_300_K_per_cm3": 4.4e+18, "distance_to_the_next_conduction_band_of_its_spin_eV": 0.32, "hole_mass_mₑ": 1.3, "hole_masses_by_direction_mₑ": {"in the ab plane": 1.2, "along c": 1.6}, "hole_density_of_states_mass_mₑ": 3.7, "effective_density_of_valence_states_at_300_K_per_cm3": 1.8e+20, "distance_to_the_next_valence_band_of_its_spin_eV": 0.26}, "ground_state": {"method": "r²SCAN+U+rVV10", "program": "dft", "energy_above_hull_meV_per_atom": 33, "magnetic_order": "antiferromagnetic"}, "notes_on_the_results": {"notes": ["The magnetic cell is twice as large as the crystal's primitive cell. That folds the bands, so the next band can be the same one, brought from another wavevector."]}, "run_times": {"this_property": ["r²SCAN+U+rVV10 single point with band energies, 7 runs (30 atoms, 50 k-points, spin-polarised): from 22 s (bands at 1 k-point) to 3.1 min (bands at 248 k-points) on 16 vCPUs, summing to 12 min.", "BoltzTraP2, band interpolation and Boltzmann transport (30 atoms, 12 bands, 354 irreducible k-points): 7 s on 4 vCPUs (AMD EPYC).", "Together these used 3.1 vCPU-hours."]}}